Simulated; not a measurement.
{"formula": "InGa2As3", "space_group": "Cc", "property": "point defect", "of": {"defect": "As vacancy", "site": ["As", "4a", 0.364, 0.4071, 0.1102]}, "method": {"name": "HSE06 supercell at one k-point, with the atoms held where r²SCAN+rVV10 left them after a search in PBEsol, and corrected for its size", "program": "VASP 6.6.1, with our DFT code for the band gap and the permittivities, and pydefect 0.10.1 for the correction", "known_error": "Seven anion vacancies' levels were 0.5 eV from measured ones on average."}, "notes": ["Charges from +3 to −3 were calculated, in a supercell of 48 atoms whose images lie 10.8 Å apart. There, at one mean-value k-point, away from Γ, VASP relaxed 22 defect structures with PBEsol, and then, with r²SCAN+rVV10, the best at each charge that the defect held. A relaxation stops, often at its first step in the second functional, once it is predicted to gain under 4 meV more in the first or 8 meV in the second, and that gain is counted. One that runs out of steps may have up to 50 meV left. The size correction (after Kumagai and Oba) uses a static permittivity of 14.3 to 14.4 by axis. Of three sites it is on the one that is lowest at a charge of +3, by 0.04 and 0.10 eV in PBEsol. Its other charges were started only there, and on another site its levels may differ."], "caution": "Some of these results are doubtful; see the notes after them.", "values": {"host_band_gap_eV": 1.01, "stable_charges": [1, -1], "further_charges_may_be_stable": true, "transition_levels": [{"charges": "+1/-1", "above_valence_band_eV": 0.71, "below_conduction_band_eV": 0.3}]}, "structure": {"cell": {"a": 7.085, "b": 12.295, "c": 7.073, "beta": 109.27}, "sites": [["In", "4a", 0, 0.086, 0], ["Ga", "4a", 0.0003, 0.417, -0.0001], ["Ga", "4a", 0.4992, 0.246, -0.0006], ["As", "4a", 0.364, 0.4071, 0.1102], ["As", "4a", 0.3675, 0.2399, 0.6302], ["As", "4a", 0.3918, 0.0817, 0.1321]], "relaxed_in": "r²SCAN+rVV10", "starting_structure": "a calculated one from the Alexandria database"}, "ground_state": {"method": "r²SCAN+rVV10", "program": "our DFT code", "energy_above_hull_meV_per_atom": 11, "magnetic_order": "none"}, "notes_on_the_results": {"notes": ["VASP then ran HSE06 on four of the defect's structures and on the perfect cell, with the atoms held. Those are the states that were stable in r²SCAN or might become so, and the hybrid hasn't tested any other charge. The valence-band top is the perfect cell's highest level, moved by r²SCAN's step from its k-point to the true top, and the gap of 1.0 eV is HSE06's by our DFT code.", "As the Fermi level rises through the gap, the defect's charge goes from +1 to −1. (+1/−1) lies 0.71 eV above the valence-band top and 0.30 eV below the conduction-band bottom. It takes more than one electron at once, but there the charge 0 lies 0.01 eV higher, so near that a negative U isn't shown.", "Counting from the valence-band top, the study from r²SCAN+rVV10's energies, in the same gap, has (+1/0) at 0.51 eV; (0/−1) at 0.59 eV.", "At a charge of +1, its 2 nearest Ga (at first 2.44 Å away) move by 0.1 to 0.4 Å outwards, and its 2 nearest In (at first 2.61 Å away) move about 0.5 Å inwards. At a charge of −1, its 2 nearest Ga (at first 2.44 Å away) move about 0.5 Å inwards, and its 2 nearest In (at first 2.61 Å away) move about 0.45 Å inwards.", "Not every starting structure settled in the search for a distortion that traps an electron at a charge of +1, so a lower state at a charge of 0 may have been missed.", "The remaining notes are on the crystal's structure and ground state.", "At its size, the gap in r²SCAN+rVV10 is typically 20 to 40% too narrow, by our tests, and can be under half the real one."]}, "run_times": {"this_property": ["Our DFT code, r²SCAN single point, 2 runs (12 atoms): 11 s (36 k-points) and 29 s (135 k-points) on 4 vCPUs (AMD EPYC).", "Our DFT code, r²SCAN single point with band energies (12 atoms, 100 k-points, bands at 150 k-points): 32 s on 16 vCPUs (AMD EPYC).", "Our DFT code, r²SCAN single point with band energies, 2 runs (12 atoms): 19 s (4×4×4 k-mesh, bands at 4 k-points) and 25 s (100 k-points, bands at 5 k-points) on 4 vCPUs (AMD EPYC).", "Our DFT code, HSE06 single point with band energies (12 atoms, 4×4×4 k-mesh, bands at 2 k-points): 3.1 min on 16 vCPUs (AMD EPYC).", "Our DFT code, r²SCAN DFPT Γ-point phonons, permittivity and Born charges with their ground state (12 atoms, 135 k-points, further k-points of its own for the field's response): 3.8 min on 16 vCPUs (AMD EPYC).", "pydefect, finite-size charge corrections, 28 runs: 2 to 3 s each on 4 vCPUs, summing to 59 s.", "Its runs, timed or not, include those on the perfect crystal, and the semilocal search for the defect's structures."]}}